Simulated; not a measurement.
{"formula": "CaB12H12", "space_group": "C2/c", "property": "infrared spectrum", "method": {"name": "r²SCAN, from the harmonic vibrations at Γ and the Born charges", "program": "dft", "known_error": "In our tests of r²SCAN on 200 measured infrared and Raman lines of 41 crystals, half of the frequencies were within 1.6% and nine in ten within 7%, soft ones worst, but no intensity was compared with a measurement."}, "notes": ["By symmetry, the optical modes are 37Ag + 38Bg, seen in Raman spectra alone; and 36Au + 36Bu, seen in infrared spectra alone.", "Only a few kinds of bond are examined in naming a mode's motion, so it may also stretch others.", "The lines are at their harmonic, transverse frequencies. Stability away from Γ wasn't calculated. Intensities are areas, averaged over directions and for a mole of the formula as it's written. A relative one has the largest as 100, and is null where symmetry forbids the line. Brackets give the direction of the field that is absorbed. Only the main shares of the kinetic energy are given.", "Harmonic stretches of bonds to H lie several per cent above the real ones.", "The remaining notes are on the crystal's structure and ground state.", "The gap in r²SCAN is typically 20 to 30% too narrow, by our tests."], "caution": "Some of these results are doubtful; see the notes after them.", "values": {"infrared_active_lines": 72, "strongest_line_cm-1": 2577, "its_intensity_km_per_mol": 1459, "total_intensity_km_per_mol": 5723, "highest_polar_longitudinal_frequency_cm-1": 2650, "lines": [{"frequency_cm-1": 50, "symmetry": "Bg", "relative_intensity": null, "raman_active": true, "kinetic_energy": "B 64%, Ca 19%, H 17%", "motion": "turns B₁₂H₁₂ groups"}, {"frequency_cm-1": 56, "symmetry": "Ag", "relative_intensity": null, "raman_active": true, "kinetic_energy": "B 71%, Ca 23%", "motion": "shifts B₁₂H₁₂ groups"}, {"frequency_cm-1": 71, "symmetry": "Bu (⊥ b)", "relative_intensity": 4, "raman_active": false, "kinetic_energy": "B 62%, Ca 22%, H 16%", "motion": "turns B₁₂H₁₂ groups"}, {"frequency_cm-1": 79, "symmetry": "Bg", "relative_intensity": null, "raman_active": true, "kinetic_energy": "B 64%, Ca 29%", "motion": "shifts B₁₂H₁₂ groups"}, {"frequency_cm-1": 88, "symmetry": "Bg", "relative_intensity": null, "raman_active": true, "kinetic_energy": "Ca 51%, B 43%"}, {"frequency_cm-1": 101, "symmetry": "Bu (⊥ b)", "relative_intensity": 8, "raman_active": false, "kinetic_energy": "Ca 54%, B 38%"}, {"frequency_cm-1": 120, "symmetry": "Bg", "relative_intensity": null, "raman_active": true, "kinetic_energy": "B 64%, Ca 30%", "motion": "shifts B₁₂H₁₂ groups"}, {"frequency_cm-1": 165, "symmetry": "Bu (⊥ b)", "relative_intensity": 0, "raman_active": false, "kinetic_energy": "B 77%, H 18%", "motion": "turns B₁₂H₁₂ groups"}, {"frequency_cm-1": 167, "symmetry": "Au (∥ b)", "relative_intensity": 0, "raman_active": false, "kinetic_energy": "B 80%, H 19%", "motion": "turns B₁₂H₁₂ groups"}, {"frequency_cm-1": 181, "symmetry": "Ag", "relative_intensity": null, "raman_active": true, "kinetic_energy": "B 77%, H 18%", "motion": "turns B₁₂H₁₂ groups"}, {"frequency_cm-1": 186, "symmetry": "Bg", "relative_intensity": null, "raman_active": true, "kinetic_energy": "B 81%, H 17%", "motion": "turns B₁₂H₁₂ groups"}, {"frequency_cm-1": 193, "symmetry": "Ag", "relative_intensity": null, "raman_active": true, "kinetic_energy": "Ca 71%, B 26%"}, {"frequency_cm-1": 194, "symmetry": "Au (∥ b)", "relative_intensity": 15, "raman_active": false, "kinetic_energy": "Ca 76%, B 21%"}, {"frequency_cm-1": 195, "symmetry": "Bu (⊥ b)", "relative_intensity": 13, "raman_active": false, "kinetic_energy": "Ca 73%, B 24%"}, {"frequency_cm-1": 200, "symmetry": "Bg", "relative_intensity": null, "raman_active": true, "kinetic_energy": "Ca 68%, B 30%"}, {"frequency_cm-1": 542, "symmetry": "Au (∥ b)", "relative_intensity": 0, "raman_active": false, "kinetic_energy": "B 85%", "motion": "stretches B–B antisymmetrically"}, {"frequency_cm-1": 544, "symmetry": "Ag", "relative_intensity": null, "raman_active": true, "kinetic_energy": "B 86%", "motion": "stretches B–B antisymmetrically"}, {"frequency_cm-1": 547, "symmetry": "Ag", "relative_intensity": null, "raman_active": true, "kinetic_energy": "B 84%, H 16%", "motion": "stretches B–B antisymmetrically"}, {"frequency_cm-1": 550, "symmetry": "Bg", "relative_intensity": null, "raman_active": true, "kinetic_energy": "B 85%, H 15%", "motion": "stretches B–B antisymmetrically"}, {"frequency_cm-1": 551, "symmetry": "Au (∥ b)", "relative_intensity": 0, "raman_active": false, "kinetic_energy": "B 85%, H 15%", "motion": "stretches B–B antisymmetrically"}, {"frequency_cm-1": 551, "symmetry": "Bu (⊥ b)", "relative_intensity": 0, "raman_active": false, "kinetic_energy": "B 85%", "motion": "stretches B–B antisymmetrically"}, {"frequency_cm-1": 557, "symmetry": "Bg", "relative_intensity": null, "raman_active": true, "kinetic_energy": "B 86%", "motion": "stretches B–B antisymmetrically"}, {"frequency_cm-1": 562, "symmetry": "Au (∥ b)", "relative_intensity": 0, "raman_active": false, "kinetic_energy": "B 87%", "motion": "stretches B–B antisymmetrically"}, {"frequency_cm-1": 562, "symmetry": "Bu (⊥ b)", "relative_intensity": 0, "raman_active": false, "kinetic_energy": "B 87%", "motion": "stretches B–B antisymmetrically"}, {"frequency_cm-1": 563, "symmetry": "Ag", "relative_intensity": null, "raman_active": true, "kinetic_energy": "B 86%", "motion": "stretches B–B antisymmetrically"}, {"frequency_cm-1": 587, "symmetry": "Bu (⊥ b)", "relative_intensity": 0, "raman_active": false, "kinetic_energy": "B 88%", "motion": "stretches B–B antisymmetrically"}, {"frequency_cm-1": 588, "symmetry": "Bg", "relative_intensity": null, "raman_active": true, "kinetic_energy": "B 88%", "motion": "stretches B–B antisymmetrically"}, {"frequency_cm-1": 589, "symmetry": "Au (∥ b)", "relative_intensity": 0, "raman_active": false, "kinetic_energy": "B 88%", "motion": "stretches B–B antisymmetrically"}, {"frequency_cm-1": 589, "symmetry": "Ag", "relative_intensity": null, "raman_active": true, "kinetic_energy": "B 88%", "motion": "stretches B–B antisymmetrically"}, {"frequency_cm-1": 595, "symmetry": "Ag", "relative_intensity": null, "raman_active": true, "kinetic_energy": "B 88%", "motion": "stretches B–B antisymmetrically"}, {"frequency_cm-1": 600, "symmetry": "Au (∥ b)", "relative_intensity": 0, "raman_active": false, "kinetic_energy": "B 89%", "motion": "stretches B–B antisymmetrically"}, {"frequency_cm-1": 600, "symmetry": "Ag", "relative_intensity": null, "raman_active": true, "kinetic_energy": "B 88%", "motion": "stretches B–B antisymmetrically"}, {"frequency_cm-1": 602, "symmetry": "Au (∥ b)", "relative_intensity": 0, "raman_active": false, "kinetic_energy": "B 89%", "motion": "stretches B–B antisymmetrically"}, {"frequency_cm-1": 605, "symmetry": "Bg", "relative_intensity": null, "raman_active": true, "kinetic_energy": "B 88%", "motion": "stretches B–B antisymmetrically"}, {"frequency_cm-1": 607, "symmetry": "Bu (⊥ b)", "relative_intensity": 0, "raman_active": false, "kinetic_energy": "B 90%", "motion": "stretches B–B antisymmetrically"}, {"frequency_cm-1": 677, "symmetry": "Bg", "relative_intensity": null, "raman_active": true, "kinetic_energy": "B 66%, H 33%", "motion": "stretches B–B antisymmetrically"}, {"frequency_cm-1": 681, "symmetry": "Bu (⊥ b)", "relative_intensity": 0, "raman_active": false, "kinetic_energy": "B 68%, H 32%", "motion": "stretches B–B antisymmetrically"}, {"frequency_cm-1": 683, "symmetry": "Ag", "relative_intensity": null, "raman_active": true, "kinetic_energy": "B 65%, H 35%", "motion": "stretches B–B antisymmetrically"}, {"frequency_cm-1": 687, "symmetry": "Au (∥ b)", "relative_intensity": 0, "raman_active": false, "kinetic_energy": "B 66%, H 34%", "motion": "stretches B–B antisymmetrically"}, {"frequency_cm-1": 692, "symmetry": "Ag", "relative_intensity": null, "raman_active": true, "kinetic_energy": "B 68%, H 32%", "motion": "stretches B–B antisymmetrically"}, {"frequency_cm-1": 696, "symmetry": "Bu (⊥ b)", "relative_intensity": 0, "raman_active": false, "kinetic_energy": "B 67%, H 33%", "motion": "stretches B–B antisymmetrically"}, {"frequency_cm-1": 696, "symmetry": "Bg", "relative_intensity": null, "raman_active": true, "kinetic_energy": "B 67%, H 33%", "motion": "stretches B–B antisymmetrically"}, {"frequency_cm-1": 697, "symmetry": "Au (∥ b)", "relative_intensity": 0, "raman_active": false, "kinetic_energy": "B 70%, H 30%", "motion": "stretches B–B antisymmetrically"}, {"frequency_cm-1": 716, "symmetry": "Bu (⊥ b)", "relative_intensity": 2, "raman_active": false, "kinetic_energy": "B 52%, H 48%"}, {"frequency_cm-1": 718, "symmetry": "Bg", "relative_intensity": null, "raman_active": true, "kinetic_energy": "B 52%, H 48%"}, {"frequency_cm-1": 724, "symmetry": "Au (∥ b)", "relative_intensity": 1, "raman_active": false, "kinetic_energy": "H 51%, B 49%"}, {"frequency_cm-1": 725, "symmetry": "Ag", "relative_intensity": null, "raman_active": true, "kinetic_energy": "H 51%, B 49%"}, {"frequency_cm-1": 741, "symmetry": "Bu (⊥ b)", "relative_intensity": 0, "raman_active": false, "kinetic_energy": "H 66%, B 34%", "motion": "bends B₁₂H₁₂ groups"}, {"frequency_cm-1": 748, "symmetry": "Bg", "relative_intensity": null, "raman_active": true, "kinetic_energy": "H 61%, B 39%", "motion": "bends B₁₂H₁₂ groups"}, {"frequency_cm-1": 748, "symmetry": "Au (∥ b)", "relative_intensity": 0, "raman_active": false, "kinetic_energy": "H 62%, B 38%", "motion": "bends B₁₂H₁₂ groups"}, {"frequency_cm-1": 751, "symmetry": "Bu (⊥ b)", "relative_intensity": 0, "raman_active": false, "kinetic_energy": "H 62%, B 38%", "motion": "bends B₁₂H₁₂ groups"}, {"frequency_cm-1": 757, "symmetry": "Bg", "relative_intensity": null, "raman_active": true, "kinetic_energy": "H 62%, B 38%", "motion": "bends B₁₂H₁₂ groups"}, {"frequency_cm-1": 757, "symmetry": "Ag", "relative_intensity": null, "raman_active": true, "kinetic_energy": "H 52%, B 48%"}, {"frequency_cm-1": 760, "symmetry": "Au (∥ b)", "relative_intensity": 0, "raman_active": false, "kinetic_energy": "B 84%, H 16%", "motion": "stretches B–B symmetrically"}, {"frequency_cm-1": 764, "symmetry": "Bg", "relative_intensity": null, "raman_active": true, "kinetic_energy": "H 58%, B 42%", "motion": "bends B₁₂H₁₂ groups"}, {"frequency_cm-1": 765, "symmetry": "Bu (⊥ b)", "relative_intensity": 0, "raman_active": false, "kinetic_energy": "H 52%, B 48%"}, {"frequency_cm-1": 765, "symmetry": "Ag", "relative_intensity": null, "raman_active": true, "kinetic_energy": "B 80%, H 20%", "motion": "stretches B–B"}, {"frequency_cm-1": 771, "symmetry": "Bg", "relative_intensity": null, "raman_active": true, "kinetic_energy": "B 80%, H 20%", "motion": "stretches B–B"}, {"frequency_cm-1": 771, "symmetry": "Au (∥ b)", "relative_intensity": 0, "raman_active": false, "kinetic_energy": "B 52%, H 48%"}, {"frequency_cm-1": 774, "symmetry": "Bu (⊥ b)", "relative_intensity": 1, "raman_active": false, "kinetic_energy": "B 72%, H 28%", "motion": "stretches B–B"}, {"frequency_cm-1": 775, "symmetry": "Bg", "relative_intensity": null, "raman_active": true, "kinetic_energy": "B 88%", "motion": "stretches B–B"}, {"frequency_cm-1": 777, "symmetry": "Au (∥ b)", "relative_intensity": 0, "raman_active": false, "kinetic_energy": "B 68%, H 32%", "motion": "stretches B–B"}, {"frequency_cm-1": 777, "symmetry": "Ag", "relative_intensity": null, "raman_active": true, "kinetic_energy": "B 63%, H 36%", "motion": "stretches B–B"}, {"frequency_cm-1": 777, "symmetry": "Bu (⊥ b)", "relative_intensity": 0, "raman_active": false, "kinetic_energy": "B 88%", "motion": "stretches B–B"}, {"frequency_cm-1": 778, "symmetry": "Ag", "relative_intensity": null, "raman_active": true, "kinetic_energy": "H 57%, B 43%", "motion": "bends B₁₂H₁₂ groups"}, {"frequency_cm-1": 782, "symmetry": "Au (∥ b)", "relative_intensity": 0, "raman_active": false, "kinetic_energy": "H 51%, B 49%"}, {"frequency_cm-1": 783, "symmetry": "Ag", "relative_intensity": null, "raman_active": true, "kinetic_energy": "B 67%, H 33%", "motion": "stretches B–B"}, {"frequency_cm-1": 804, "symmetry": "Bu (⊥ b)", "relative_intensity": 2, "raman_active": false, "kinetic_energy": "B 70%, H 29%", "motion": "stretches B–B"}, {"frequency_cm-1": 806, "symmetry": "Bg", "relative_intensity": null, "raman_active": true, "kinetic_energy": "B 70%, H 30%", "motion": "stretches B–B"}, {"frequency_cm-1": 815, "symmetry": "Au (∥ b)", "relative_intensity": 0, "raman_active": false, "kinetic_energy": "H 51%, B 49%"}, {"frequency_cm-1": 817, "symmetry": "Ag", "relative_intensity": null, "raman_active": true, "kinetic_energy": "H 53%, B 47%"}, {"frequency_cm-1": 824, "symmetry": "Bu (⊥ b)", "relative_intensity": 1, "raman_active": false, "kinetic_energy": "B 53%, H 47%"}, {"frequency_cm-1": 827, "symmetry": "Bg", "relative_intensity": null, "raman_active": true, "kinetic_energy": "B 51%, H 49%"}, {"frequency_cm-1": 842, "symmetry": "Au (∥ b)", "relative_intensity": 0, "raman_active": false, "kinetic_energy": "B 72%, H 28%", "motion": "stretches B–B antisymmetrically"}, {"frequency_cm-1": 844, "symmetry": "Ag", "relative_intensity": null, "raman_active": true, "kinetic_energy": "B 73%, H 27%", "motion": "stretches B–B antisymmetrically"}, {"frequency_cm-1": 866, "symmetry": "Au (∥ b)", "relative_intensity": 0, "raman_active": false, "kinetic_energy": "B 63%, H 37%", "motion": "stretches B–B antisymmetrically"}, {"frequency_cm-1": 867, "symmetry": "Bg", "relative_intensity": null, "raman_active": true, "kinetic_energy": "B 64%, H 36%", "motion": "stretches B–B antisymmetrically"}, {"frequency_cm-1": 867, "symmetry": "Ag", "relative_intensity": null, "raman_active": true, "kinetic_energy": "B 61%, H 39%", "motion": "stretches B–B antisymmetrically"}, {"frequency_cm-1": 868, "symmetry": "Bu (⊥ b)", "relative_intensity": 0, "raman_active": false, "kinetic_energy": "B 63%, H 37%", "motion": "stretches B–B antisymmetrically"}, {"frequency_cm-1": 880, "symmetry": "Bg", "relative_intensity": null, "raman_active": true, "kinetic_energy": "B 61%, H 39%", "motion": "stretches B–B antisymmetrically"}, {"frequency_cm-1": 880, "symmetry": "Bu (⊥ b)", "relative_intensity": 0, "raman_active": false, "kinetic_energy": "B 62%, H 38%", "motion": "stretches B–B antisymmetrically"}, {"frequency_cm-1": 897, "symmetry": "Ag", "relative_intensity": null, "raman_active": true, "kinetic_energy": "H 57%, B 43%", "motion": "bends B₁₂H₁₂ groups"}, {"frequency_cm-1": 897, "symmetry": "Au (∥ b)", "relative_intensity": 0, "raman_active": false, "kinetic_energy": "H 51%, B 49%"}, {"frequency_cm-1": 908, "symmetry": "Bg", "relative_intensity": null, "raman_active": true, "kinetic_energy": "H 67%, B 33%", "motion": "bends B₁₂H₁₂ groups"}, {"frequency_cm-1": 912, "symmetry": "Bu (⊥ b)", "relative_intensity": 0, "raman_active": false, "kinetic_energy": "H 62%, B 38%", "motion": "bends B₁₂H₁₂ groups"}, {"frequency_cm-1": 920, "symmetry": "Ag", "relative_intensity": null, "raman_active": true, "kinetic_energy": "H 61%, B 39%", "motion": "bends B₁₂H₁₂ groups"}, {"frequency_cm-1": 926, "symmetry": "Au (∥ b)", "relative_intensity": 0, "raman_active": false, "kinetic_energy": "H 70%, B 30%", "motion": "bends B₁₂H₁₂ groups"}, {"frequency_cm-1": 928, "symmetry": "Ag", "relative_intensity": null, "raman_active": true, "kinetic_energy": "H 73%, B 27%", "motion": "bends B₁₂H₁₂ groups"}, {"frequency_cm-1": 929, "symmetry": "Bu (⊥ b)", "relative_intensity": 0, "raman_active": false, "kinetic_energy": "H 73%, B 27%", "motion": "bends B₁₂H₁₂ groups"}, {"frequency_cm-1": 929, "symmetry": "Au (∥ b)", "relative_intensity": 0, "raman_active": false, "kinetic_energy": "H 75%, B 25%", "motion": "bends B₁₂H₁₂ groups"}, {"frequency_cm-1": 932, "symmetry": "Bg", "relative_intensity": null, "raman_active": true, "kinetic_energy": "H 71%, B 29%", "motion": "bends B₁₂H₁₂ groups"}, {"frequency_cm-1": 939, "symmetry": "Au (∥ b)", "relative_intensity": 0, "raman_active": false, "kinetic_energy": "H 57%, B 43%", "motion": "bends B₁₂H₁₂ groups"}, {"frequency_cm-1": 944, "symmetry": "Ag", "relative_intensity": null, "raman_active": true, "kinetic_energy": "H 57%, B 43%", "motion": "bends B₁₂H₁₂ groups"}, {"frequency_cm-1": 944, "symmetry": "Bg", "relative_intensity": null, "raman_active": true, "kinetic_energy": "H 69%, B 31%", "motion": "bends B₁₂H₁₂ groups"}, {"frequency_cm-1": 944, "symmetry": "Bu (⊥ b)", "relative_intensity": 0, "raman_active": false, "kinetic_energy": "H 66%, B 34%", "motion": "bends B₁₂H₁₂ groups"}, {"frequency_cm-1": 944, "symmetry": "Au (∥ b)", "relative_intensity": 0, "raman_active": false, "kinetic_energy": "H 57%, B 43%", "motion": "bends B₁₂H₁₂ groups"}, {"frequency_cm-1": 945, "symmetry": "Ag", "relative_intensity": null, "raman_active": true, "kinetic_energy": "H 68%, B 32%", "motion": "bends B₁₂H₁₂ groups"}, {"frequency_cm-1": 948, "symmetry": "Bg", "relative_intensity": null, "raman_active": true, "kinetic_energy": "H 53%, B 47%"}, {"frequency_cm-1": 951, "symmetry": "Bu (⊥ b)", "relative_intensity": 0, "raman_active": false, "kinetic_energy": "H 57%, B 43%", "motion": "bends B₁₂H₁₂ groups"}, {"frequency_cm-1": 958, "symmetry": "Ag", "relative_intensity": null, "raman_active": true, "kinetic_energy": "B 62%, H 38%", "motion": "stretches B–B"}, {"frequency_cm-1": 958, "symmetry": "Au (∥ b)", "relative_intensity": 0, "raman_active": false, "kinetic_energy": "B 56%, H 44%", "motion": "stretches B–B"}, {"frequency_cm-1": 962, "symmetry": "Bg", "relative_intensity": null, "raman_active": true, "kinetic_energy": "B 51%, H 49%"}, {"frequency_cm-1": 962, "symmetry": "Bu (⊥ b)", "relative_intensity": 0, "raman_active": false, "kinetic_energy": "H 53%, B 47%", "motion": "bends B₁₂H₁₂ groups"}, {"frequency_cm-1": 972, "symmetry": "Ag", "relative_intensity": null, "raman_active": true, "kinetic_energy": "H 59%, B 41%", "motion": "bends B₁₂H₁₂ groups"}, {"frequency_cm-1": 973, "symmetry": "Au (∥ b)", "relative_intensity": 0, "raman_active": false, "kinetic_energy": "H 58%, B 42%", "motion": "bends B₁₂H₁₂ groups"}, {"frequency_cm-1": 989, "symmetry": "Bu (⊥ b)", "relative_intensity": 0, "raman_active": false, "kinetic_energy": "H 68%, B 32%", "motion": "bends B₁₂H₁₂ groups"}, {"frequency_cm-1": 992, "symmetry": "Bg", "relative_intensity": null, "raman_active": true, "kinetic_energy": "H 68%, B 32%", "motion": "bends B₁₂H₁₂ groups"}, {"frequency_cm-1": 994, "symmetry": "Ag", "relative_intensity": null, "raman_active": true, "kinetic_energy": "H 66%, B 34%", "motion": "bends B₁₂H₁₂ groups"}, {"frequency_cm-1": 995, "symmetry": "Au (∥ b)", "relative_intensity": 0, "raman_active": false, "kinetic_energy": "H 66%, B 34%", "motion": "bends B₁₂H₁₂ groups"}, {"frequency_cm-1": 1034, "symmetry": "Bu (⊥ b)", "relative_intensity": 0, "raman_active": false, "kinetic_energy": "H 72%, B 28%", "motion": "bends B₁₂H₁₂ groups"}, {"frequency_cm-1": 1036, "symmetry": "Bg", "relative_intensity": null, "raman_active": true, "kinetic_energy": "H 72%, B 28%", "motion": "bends B₁₂H₁₂ groups"}, {"frequency_cm-1": 1038, "symmetry": "Ag", "relative_intensity": null, "raman_active": true, "kinetic_energy": "H 75%, B 25%", "motion": "bends B₁₂H₁₂ groups"}, {"frequency_cm-1": 1038, "symmetry": "Au (∥ b)", "relative_intensity": 0, "raman_active": false, "kinetic_energy": "H 75%, B 25%", "motion": "bends B₁₂H₁₂ groups"}, {"frequency_cm-1": 1062, "symmetry": "Bu (⊥ b)", "relative_intensity": 5, "raman_active": false, "kinetic_energy": "H 66%, B 34%", "motion": "bends B₁₂H₁₂ groups"}, {"frequency_cm-1": 1067, "symmetry": "Bg", "relative_intensity": null, "raman_active": true, "kinetic_energy": "H 65%, B 35%", "motion": "bends B₁₂H₁₂ groups"}, {"frequency_cm-1": 1074, "symmetry": "Au (∥ b)", "relative_intensity": 1, "raman_active": false, "kinetic_energy": "H 86%", "motion": "bends B₁₂H₁₂ groups"}, {"frequency_cm-1": 1084, "symmetry": "Bu (⊥ b)", "relative_intensity": 1, "raman_active": false, "kinetic_energy": "H 75%, B 25%", "motion": "bends B₁₂H₁₂ groups"}, {"frequency_cm-1": 1089, "symmetry": "Bg", "relative_intensity": null, "raman_active": true, "kinetic_energy": "H 77%, B 23%", "motion": "bends B₁₂H₁₂ groups"}, {"frequency_cm-1": 1090, "symmetry": "Ag", "relative_intensity": null, "raman_active": true, "kinetic_energy": "H 88%", "motion": "bends B₁₂H₁₂ groups"}, {"frequency_cm-1": 1103, "symmetry": "Au (∥ b)", "relative_intensity": 8, "raman_active": false, "kinetic_energy": "H 69%, B 31%", "motion": "bends B₁₂H₁₂ groups"}, {"frequency_cm-1": 1105, "symmetry": "Ag", "relative_intensity": null, "raman_active": true, "kinetic_energy": "H 68%, B 31%", "motion": "bends B₁₂H₁₂ groups"}, {"frequency_cm-1": 1135, "symmetry": "Bu (⊥ b)", "relative_intensity": 5, "raman_active": false, "kinetic_energy": "H 70%, B 30%", "motion": "bends B₁₂H₁₂ groups"}, {"frequency_cm-1": 1143, "symmetry": "Bg", "relative_intensity": null, "raman_active": true, "kinetic_energy": "H 72%, B 28%", "motion": "bends B₁₂H₁₂ groups"}, {"frequency_cm-1": 2526, "symmetry": "Bg", "relative_intensity": null, "raman_active": true, "kinetic_energy": "H 92%", "motion": "stretches B–H"}, {"frequency_cm-1": 2526, "symmetry": "Bu (⊥ b)", "relative_intensity": 2, "raman_active": false, "kinetic_energy": "H 92%", "motion": "stretches B–H"}, {"frequency_cm-1": 2532, "symmetry": "Ag", "relative_intensity": null, "raman_active": true, "kinetic_energy": "H 91%", "motion": "stretches B–H"}, {"frequency_cm-1": 2533, "symmetry": "Au (∥ b)", "relative_intensity": 62, "raman_active": false, "kinetic_energy": "H 91%", "motion": "stretches B–H"}, {"frequency_cm-1": 2535, "symmetry": "Bg", "relative_intensity": null, "raman_active": true, "kinetic_energy": "H 91%", "motion": "stretches B–H"}, {"frequency_cm-1": 2537, "symmetry": "Bu (⊥ b)", "relative_intensity": 39, "raman_active": false, "kinetic_energy": "H 91%", "motion": "stretches B–H"}, {"frequency_cm-1": 2547, "symmetry": "Ag", "relative_intensity": null, "raman_active": true, "kinetic_energy": "H 91%", "motion": "stretches B–H"}, {"frequency_cm-1": 2548, "symmetry": "Au (∥ b)", "relative_intensity": 1, "raman_active": false, "kinetic_energy": "H 91%", "motion": "stretches B–H"}, {"frequency_cm-1": 2555, "symmetry": "Bu (⊥ b)", "relative_intensity": 38, "raman_active": false, "kinetic_energy": "H 91%", "motion": "stretches B–H"}, {"frequency_cm-1": 2555, "symmetry": "Bg", "relative_intensity": null, "raman_active": true, "kinetic_energy": "H 91%", "motion": "stretches B–H"}, {"frequency_cm-1": 2559, "symmetry": "Ag", "relative_intensity": null, "raman_active": true, "kinetic_energy": "H 92%", "motion": "stretches B–H"}, {"frequency_cm-1": 2565, "symmetry": "Au (∥ b)", "relative_intensity": 0, "raman_active": false, "kinetic_energy": "H 91%", "motion": "stretches B–H"}, {"frequency_cm-1": 2574, "symmetry": "Bg", "relative_intensity": null, "raman_active": true, "kinetic_energy": "H 91%", "motion": "stretches B–H"}, {"frequency_cm-1": 2577, "symmetry": "Bu (⊥ b)", "relative_intensity": 100, "raman_active": false, "kinetic_energy": "H 91%", "motion": "stretches B–H"}, {"frequency_cm-1": 2578, "symmetry": "Ag", "relative_intensity": null, "raman_active": true, "kinetic_energy": "H 91%", "motion": "stretches B–H"}, {"frequency_cm-1": 2587, "symmetry": "Bu (⊥ b)", "relative_intensity": 39, "raman_active": false, "kinetic_energy": "H 92%", "motion": "stretches B–H"}, {"frequency_cm-1": 2591, "symmetry": "Au (∥ b)", "relative_intensity": 18, "raman_active": false, "kinetic_energy": "H 91%", "motion": "stretches B–H"}, {"frequency_cm-1": 2592, "symmetry": "Bg", "relative_intensity": null, "raman_active": true, "kinetic_energy": "H 91%", "motion": "stretches B–H"}, {"frequency_cm-1": 2604, "symmetry": "Ag", "relative_intensity": null, "raman_active": true, "kinetic_energy": "H 91%", "motion": "stretches B–H"}, {"frequency_cm-1": 2610, "symmetry": "Au (∥ b)", "relative_intensity": 0, "raman_active": false, "kinetic_energy": "H 92%", "motion": "stretches B–H"}, {"frequency_cm-1": 2645, "symmetry": "Bu (⊥ b)", "relative_intensity": 14, "raman_active": false, "kinetic_energy": "H 91%", "motion": "stretches B–H"}, {"frequency_cm-1": 2646, "symmetry": "Bg", "relative_intensity": null, "raman_active": true, "kinetic_energy": "H 91%", "motion": "stretches B–H"}, {"frequency_cm-1": 2647, "symmetry": "Ag", "relative_intensity": null, "raman_active": true, "kinetic_energy": "H 91%", "motion": "stretches B–H"}, {"frequency_cm-1": 2648, "symmetry": "Au (∥ b)", "relative_intensity": 5, "raman_active": false, "kinetic_energy": "H 91%", "motion": "stretches B–H"}]}, "structure": {"cell": {"a": 6.922, "b": 12.485, "c": 10.693, "beta": 89.4}, "sites": [["Ca", "4e", 0, 0.1703, 0.25], ["B", "8f", 0.0371, 0.163, 0.5934], ["B", "8f", 0.083, 0.0486, 0.6868], ["B", "8f", 0.0837, 0.2783, 0.6863], ["B", "8f", 0.1586, 0.0917, 0.8378], ["B", "8f", 0.1558, 0.2336, 0.8361], ["B", "8f", 0.2307, 0.1629, 0.7005], ["H", "8f", 0.0679, 0.1628, 0.4833], ["H", "8f", 0.148, 0.0309, 0.1388], ["H", "8f", 0.1448, 0.3599, 0.6427], ["H", "8f", 0.1055, 0.3378, 0.3375], ["H", "8f", 0.2347, 0.2155, 0.1012], ["H", "8f", 0.2297, 0.4575, 0.1013]], "relaxed_in": "r²SCAN", "starting_structure": "a measured one from the Crystallography Open Database"}, "ground_state": {"method": "r²SCAN", "program": "dft", "energy_above_hull_meV_per_atom": 0, "magnetic_order": "none"}, "notes_on_the_results": {"notes": ["The Born charges, as means over directions and each element's atoms, are 2.59 for Ca, 0.05 for B and −0.27 for H. A line's dipole needn't follow from the mean Born charges, since their principal values run from −0.21 to 0.75 for B and from −0.98 to −0.07 for H.", "The lowest vibration at Γ, at 50 cm⁻¹, is too near zero to tell whether the crystal would distort."]}, "run_times": {"this_property": ["r²SCAN DFPT Γ-point phonons, permittivity and Born charges with their ground state (50 atoms, 24 k-points, further k-points of its own for the field's response): 67 s on 16 vCPUs (Intel Xeon)."]}}